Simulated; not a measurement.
{"formula": "Cs2NaMo3F12", "space_group": "R-3m", "property": "relaxed structure and formation energy", "method": {"name": "r²SCAN+U (U = 2.7 eV on Mo)", "program": "dft", "known_error": "On oxides and halides with a U in our tests, it missed measured formation enthalpies by 0.03 eV per atom and volumes by 1% on average. Its competing phases and elements may have used any of our builds. Put on one zero, their energies agreed within 0.13 meV per atom in nine of ten, but about one magnetic run in fifty ended in another state."}, "notes": ["The hull is built from a list of measured and predicted phases of these elements, in the same method. Most of those were relaxed by a learned potential and then loosely by DFT, which in a few left the potential's cell as it was.", "The energies of the metals with a U, and of O₂, F₂ and Cl₂, each have a shift that is fitted to measured formation enthalpies.", "In our tests on fluorides of Cr and Co, the method favoured the metal's higher valence by about 0.2 eV per metal atom, which bears on the energy above the hull.", "A label such as F1 counts that element's sites, in the structure's order.", "The formation energy is relative to bcc Cs, bcc Na, Mo's fitted energy and F₂'s fitted energy.", "Our list of phases has no other structure of this formula, so none was compared.", "The gap in r²SCAN+U may be too narrow, but a U on Mo or W can also open a gap in a crystal that is really a metal.", "r²SCAN+U can choose the wrong magnetic order, or give one to a crystal that really has none."], "caution": "Some of these results are doubtful; see the notes after them.", "structure": {"cell": {"a": 7.723, "c": 19.083}, "sites": [["Cs", "6c", 0, 0, 0.3667], ["Na", "3a", 0, 0, 0], ["Mo", "9d", 0.5, 0, 0.5], ["F", "18h", 0.1343, 0.8657, 0.1847], ["F", "18h", 0.1456, 0.8544, 0.9384]], "relaxed_in": "r²SCAN+U (U = 2.7 eV on Mo)", "before_relaxation": {"source": "a calculated one from the Alexandria database", "space_group": "R-3m", "cell": {"a": 7.933, "c": 19.44}, "sites": [["Cs", "6c", 0, 0, 0.3642], ["Na", "3a", 0, 0, 0], ["Mo", "9d", 0.5, 0, 0.5], ["F", "18h", 0.1319, 0.8681, 0.1821], ["F", "18h", 0.1475, 0.8525, 0.9387]]}}, "values": {"formation_energy_eV_per_atom": -2.907, "energy_above_hull_meV_per_atom": 20, "band_gap_eV": 3.76, "gap_is_direct": false, "least_direct_gap_eV": 3.79, "density_g_per_cm3": 4.07, "volume_Å3_per_atom": 18.26, "magnetic_order": "ferromagnetic", "kind_of_order_is_decided_in_this_method": false, "net_moment_μB_per_formula_unit": 9.0, "dimensions_of_bonding": 3, "is_polar": false, "nearest_neighbours_Å": {"Mo–F": 2.02, "Na–F": 2.28, "Cs–F": 3.1}, "neighbours": {"Cs": "6 F (3 at 3.10 and 3 at 3.45 Å) [CsF₆ octahedron, uneven bonds, angles 84 to 93°; 12 more F at 3.91 to 3.93 Å]", "Na": "6 F at 2.28 Å [NaF₆ octahedron, angles 84 to 96°]", "Mo": "6 F (2 at 2.02 and 4 at 2.08 Å) [MoF₆ octahedron, angles 83 to 97°]", "F1": "2 Mo at 2.08 Å (137° apart) and 1 Cs at 3.45 Å", "F2": "1 Mo at 2.02 Å, 1 Na at 2.28 Å and 1 Cs at 3.10 Å"}, "shortest_distances_of_other_pairs_Å": {"Mo–Mo": 3.86, "Na–Mo": 3.88}, "lowest_mixture_of_other_formulas": [{"formula": "Cs2NaMoF6", "space_group": "Fm-3m", "share_of_atoms": 0.556, "formation_energy_eV_per_atom": -3.031, "structure_is_from": "the Materials Project"}, {"formula": "MoF3", "space_group": "R-3c", "share_of_atoms": 0.444, "formation_energy_eV_per_atom": -2.795, "structure_is_from": "the Materials Project"}], "energy_above_that_mixture_meV_per_atom": 20}, "notes_on_the_results": {"notes": ["DFT reaches this structure both by itself and after a learned potential has taken the relaxation's first steps. No distortion of lower symmetry was looked for, except any that an order of spins or orbitals brings, so the crystal may be unstable against one.", "Through its 6 F, Na shares corners with 6 Mo. Through its 6 F, Mo shares corners with 2 Na and 4 Mo (Mo–F–Mo 137°). That count leaves out Cs.", "The magnetic order is undecided, since the lowest states are too close to rank with confidence.", "Occupations of the d shells' natural orbitals, out of 1 for each spin, with U = 2.7 eV on Mo: Mo, majority 0.98 × 3, 0.25, 0.21 and minority 0.22, 0.18, 0.10 × 2, 0.07.", "The band gap is indirect, from the zone-boundary point k = (0, 0, 1.5) to Γ. Both edges of the gap belong to the majority spin. The least direct gap within one spin lies at Γ. Here k is in the reciprocal axes of the conventional cell."]}, "run_times": {"relaxation_and_ground_state": ["The learned potential PET-MAD, first guess at the structure, which DFT may not use (18 atoms): 10 s on 4 vCPUs (AMD EPYC).", "r²SCAN+U single point, 7 runs (18 atoms): from 11 s (3×3×3 k-mesh, light settings) to 25 s (50 k-points, spin-polarised, light settings) on 4 vCPUs (Intel Xeon), summing to 2.3 min.", "r²SCAN+U single point, 8 runs (spin-polarised): from 7 s (36 atoms, 25 k-points, light settings) to 32 s (36 atoms, 32 k-points, light settings) on 16 vCPUs, summing to 2.5 min.", "r²SCAN+U relaxation (18 atoms, 3×3×3 k-mesh, spin-polarised, 6 steps): 19 s on 16 vCPUs (Intel Xeon).", "r²SCAN+U relaxation (18 atoms, 16 k-points, spin-polarised, 6 steps): 36 s on 4 vCPUs (Intel Xeon).", "r²SCAN+U single point with band energies, 2 runs (18 atoms, 128 k-points, spin-polarised): 17 s (bands at 6 k-points) and 30 s (bands at 39 k-points) on 16 vCPUs (Intel Xeon).", "Together these used 70 vCPU-minutes."]}}